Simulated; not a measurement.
{"material": "amorphous Si₈₄Zr₁₆ oxynitride with 79% N", "nominal_atomic_percent": {"N": 46.54, "O": 12.37, "Si": 34.52, "Zr": 6.57}, "how_its_cells_were_made": "The learned potential PET-MAD-S 1.6 cooled 6 melts of about 101 atoms (starting temperature 3700 to 4200 K) at 80 to 92 K/ps, with its pressure corrected to DFT's, to 45% of their starting temperature, and then to 300 K in a few ps. VASP, in r²SCAN+rVV10 without spin, then relaxed each glass's atoms and volume at 0 K. Springs kept the hot anions from pairing. So fast a quench leaves more disorder than a real glass has, and the composition may really crystallise or unmix.", "cell": "Number 4 of 6. One cell's values scatter about the glass's.", "atoms_in_the_cell": {"N": 46, "O": 13, "Si": 34, "Zr": 7}, "structure": {"method": "A learned potential's quench, last relaxed in r²SCAN+rVV10 by our DFT code.", "cubic_cell_side_angstrom": 10.598, "positions_angstrom": {"N": [[8.41, 8.81, 2.27], [10.42, 2.38, 0.72], [10.53, 3.59, 3.45], [1.02, 4.68, 1.19], [2.91, 2.62, 5.44], [2.92, 6.56, 6.83], [1.87, 7.2, 2.0], [2.52, 2.73, 2.54], [4.39, 1.06, 1.35], [9.14, 4.49, 9.92], [9.24, 1.07, 2.93], [6.66, 4.26, 8.42], [9.21, 6.74, 4.26], [2.49, 6.05, 9.88], [3.97, 4.28, 8.01], [7.57, 0.27, 5.2], [4.32, 10.55, 9.35], [4.3, 0.9, 4.18], [6.66, 5.6, 0.46], [6.77, 7.04, 2.78], [3.63, 3.33, 10.38], [10.49, 10.09, 1.01], [5.34, 3.44, 5.42], [2.38, 5.2, 3.84], [0.96, 4.87, 6.27], [0.53, 2.18, 6.88], [4.24, 9.04, 6.94], [8.25, 6.49, 7.81], [10.44, 0.59, 9.37], [2.23, 0.99, 0.29], [5.63, 9.61, 2.78], [6.6, 1.66, 2.88], [9.15, 8.45, 6.23], [5.98, 4.29, 2.82], [1.12, 3.83, 9.03], [8.28, 3.47, 1.59], [5.35, 6.2, 6.47], [5.09, 6.82, 8.86], [9.28, 3.99, 7.22], [6.35, 8.48, 0.22], [4.58, 6.69, 1.3], [4.59, 1.26, 7.15], [1.07, 7.42, 5.07], [8.03, 0.08, 10.52], [1.99, 0.23, 7.3], [3.53, 7.91, 3.71]], "O": [[0.36, 7.18, 7.73], [9.09, 6.13, 1.59], [6.41, 8.45, 5.16], [3.38, 9.1, 0.94], [7.3, 9.49, 7.6], [9.43, 8.59, 9.24], [7.48, 5.1, 5.04], [8.02, 2.94, 4.47], [6.3, 2.64, 0.28], [10.36, 9.34, 3.82], [1.57, 0.82, 4.52], [6.88, 1.46, 8.71], [9.61, 0.15, 7.04]], "Si": [[0.18, 3.9, 10.46], [2.77, 1.74, 3.9], [3.59, 10.54, 0.28], [6.71, 8.63, 1.93], [9.67, 2.62, 2.29], [6.64, 3.01, 1.85], [7.9, 1.3, 4.01], [8.3, 4.84, 8.3], [5.88, 5.82, 2.03], [6.58, 3.89, 4.44], [3.19, 2.27, 1.0], [4.57, 1.99, 5.65], [0.33, 0.7, 7.77], [1.29, 6.54, 6.56], [5.28, 0.63, 2.71], [3.7, 10.49, 7.71], [2.11, 6.9, 3.75], [1.81, 6.1, 0.73], [1.47, 4.13, 2.84], [9.62, 10.01, 2.51], [8.26, 5.04, 0.7], [8.48, 7.13, 2.76], [5.63, 6.96, 10.47], [3.51, 7.86, 1.97], [9.43, 7.7, 7.84], [2.8, 4.47, 9.35], [1.78, 1.46, 6.06], [0.36, 3.77, 7.46], [4.3, 7.39, 7.34], [9.5, 9.91, 10.17], [8.31, 10.03, 6.4], [0.61, 0.89, 0.29], [10.14, 8.08, 4.83], [5.42, 5.33, 8.0]], "Zr": [[3.48, 4.8, 5.8], [7.34, 6.96, 5.86], [8.16, 2.04, 10.08], [9.57, 4.54, 5.08], [6.46, 9.99, 9.28], [4.73, 9.23, 4.75], [5.15, 2.61, 8.89]]}}, "density": {"method": "The volume that VASP's r²SCAN+rVV10 gave after the learned potential's quench.", "known_error": "It was 4% from the measured density (root mean square) in 45 oxide glasses and dense films.", "g_per_cm3": 3.41}, "thermal_conductivity": {"method": "Calculated by the harmonic theory of Allen and Feldman, in r²SCAN+rVV10 without spin, by our plane-wave PAW DFT code. That relaxed the cell's atoms again at its volume, to 0.003 eV/Å, and found its force constants by perturbation theory, at 500 eV and Γ. They were interpolated to 4×4×4 wavevectors, with the long-ranged forces of the Born charges. A mode's diffusivity sums its couplings to the others by the heat flux, and we gave that sum's delta function a Gaussian's standard deviation of 1.7 meV, which is four spacings of the lower half of the modes. The modes have Bose–Einstein statistics, and the structure is frozen at every temperature. Anharmonicity, the long free paths of sound waves, any electrons' heat and a film's interfaces are left out.", "known_error": "It usually reads low, and it failed its check on films. For about 55 bulk oxide glasses at room temperature, it gave a median 0.8 of the measured value, and 0.65 to 1.1 for eight in ten. About a quarter of those were measured as diffusivities, which we multiplied by our own heat capacities. For 19 oxide and nitride films the median was 0.8 too, but that range was 0.5 to 1.6, and it predicted the changes between one laboratory's films no better than assuming none. In–Zn and In–Ga–Zn oxides read 0.45 to 0.75, and no oxide of Hf or Zr could be checked. Other temperatures are nearly unchecked, and the cold values can be much lower still, as Si₃N₄'s was at 100 K.", "cautions": ["Some of these results are doubtful; see the notes after them."], "at_300_k_w_per_m_k": 1.06, "along_x_y_and_z_at_300_k_w_per_m_k": [0.998, 1.12, 1.05], "by_temperature_w_per_m_k": {"100 K": 0.417, "150 K": 0.646, "200 K": 0.822, "250 K": 0.955, "300 K": 1.06, "400 K": 1.19, "500 K": 1.28, "600 K": 1.33}, "notes_on_the_results": {"cautions": ["In this cell, halving or doubling the Gaussian changes the value at 100 K by 12%."]}}, "dielectric_response": {"method": "Perturbation theory in r²SCAN+rVV10 by our DFT code, on a shifted 2×2×2 mesh, with the ions' part from the harmonic modes at Γ. One soft mode can dominate that part in a cell.", "known_error": "These weren't themselves checked against measurements. In 356 oxide cells both constants were a median 2% above those of a method in VASP, whose static constant erred by about 25% against measured oxides. That one was 1.6 to 1.8 times too high for five of nine films with much La or Zr, and only 0.4 to 0.6 of the four highest measured constants, those of Nb₂O₅, SrTa₂O₆, LaLuO₃ and a bismuth borate.", "electronic_dielectric_constant": 4.25, "static_dielectric_constant": 10.0, "mean_born_charges_e": {"N": -2.51, "O": -2.16, "Si": 3.27, "Zr": 4.64}}, "run_times": ["r²SCAN+rVV10 relaxation, perturbation theory with a field and Allen–Feldman sums in our DFT code (100 atoms): 406 s on 16 vCPUs (AMD EPYC)."]}